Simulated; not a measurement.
{"formula": "CsRb2UF6", "space_group": "R3", "property": "effective masses", "method": {"name": "r²SCAN+U without spin–orbit coupling or phonons, as the bare bands' conductivity masses, averaged over each edge's carriers at 300 K", "program": "The DFT code and BoltzTraP2 26.3.1"}, "notes": ["A carrier's mass is the harmonic mean over directions.", "The distance to the next band is the least at one k-point, among the states within 0.1 eV of the edge.", "A density-of-states mass is that of one band with both spins which would hold as many carriers.", "The moments are held in their order, which a real crystal may have lost at 300 K. Another order, even of nearly the same energy, can halve or double a heavy mass.", "Values are capped at 50 mₑ. A heavier mass is only rough, and the interpolation's noise can make it far too light.", "These masses can depend strongly on the U, and with the same U two codes differed by a quarter in one of our tests. Real carriers in such a crystal may hop as small polarons, which are left out.", "In reality an actinide's 5f bands are much changed by spin–orbit coupling and by correlation, which are left out, so the figures for any edge that is made of them are only a rough guide.", "Coordinates of k are in the reciprocal axes of the conventional cell.", "The remaining notes are on the crystal's structure and ground state.", "The ground state's moments on uranium are the spins alone, without the orbital moments that spin–orbit coupling brings. The real moments on uranium, and their order, may be quite different, or they may vanish.", "In our tests on UO₂, CeO₂ and CeF₃, the gap in r²SCAN+U was about 1 to 3 eV too narrow (against the measured gaps in Chen and Kaltsoyannis, J. Phys. Chem. C 126, 11426, 2022; Lukens et al., Chemical Science, 2023; and Itoh et al., Journal of Luminescence, 2009).", "With spin–orbit coupling a gap in r²SCAN+U is usually too narrow, so it needn't be nearer the real one than the gap without.", "r²SCAN+U can choose the wrong magnetic order, or give one to a crystal that really has none."], "caution": "Some of these results are doubtful; see the notes after them.", "structure": {"cell": {"a": 6.943, "c": 17.463}, "sites": [["Cs", "3a", 0, 0, 0], ["Rb", "3a", 0, 0, 0.2225], ["Rb", "3a", 0, 0, 0.7322], ["U", "3a", 0, 0, 0.5125], ["F", "9b", 0.0583, 0.3476, 0.1181], ["F", "9b", 0.0866, 0.6745, 0.2676]], "relaxed_in": "r²SCAN+U (U = 1 eV on uranium)", "starting_structure": "a calculated one from the Alexandria database"}, "values": {"electron_mass_mₑ": 0.58, "electron_masses_by_direction_mₑ": {"in the ab plane": 0.6, "along c": 0.55}, "electron_density_of_states_mass_mₑ": 0.39, "effective_density_of_conduction_states_at_300_K_per_cm3": 6.1e+18, "conduction_bottom_at": "Γ", "distance_to_the_next_conduction_band_of_its_spin_eV": 1.89, "distance_to_the_conduction_bottom_of_the_other_spin_eV": 0.06, "hole_mass_mₑ": "over 50", "hole_masses_by_direction_mₑ": {"in the ab plane": "over 50", "along c": "over 50"}, "hole_density_of_states_mass_mₑ": 44, "effective_density_of_valence_states_at_300_K_per_cm3": 7.3e+21, "valence_top_at": "zone-boundary point k = (0, 0.5, 1)", "distance_to_the_next_valence_band_of_its_spin_eV": 0.0, "distance_to_the_valence_top_of_the_other_spin_eV": "over 3"}, "ground_state": {"method": "r²SCAN+U", "program": "dft", "energy_above_hull_meV_per_atom": 45, "magnetic_order": "ferromagnetic", "kind_of_order_is_decided_in_this_method": false}, "notes_on_the_results": {"notes": ["Holes, whose edge lies at the zone-boundary point k = (0, 0.5, 1): 1300 mₑ in the ab plane and 860 along c, with a harmonic mean of 1100. Their density-of-states mass, that of one band with both spins which would hold as many carriers as all their valleys do, is 43.9 mₑ. At the edge's own wavevector, the next band of its spin lies 0.02 eV lower. Among the states within 0.1 eV of the edge, that vertical distance falls to zero. The other spin's edge lies about 5.80 eV lower.", "The gap of these bands, 0.72 eV, is well under HSE06's, 1.39, so their edges may be other states than the real ones, or have other shapes.", "The remaining notes are on the crystal's structure and ground state.", "The crystal's relaxation began in space group P1 with 10 atoms in the primitive cell, and ended within 0.03 Å of the higher symmetry of space group R3.", "The magnetic order is undecided, since the lowest states are too close to rank with confidence."], "on_the_method": {"known_error": "We have no test on magnets or on bands as narrow as its holes', whose masses depend strongly on the functional and the U, and whose real carriers often hop as small polarons."}}, "run_times": {"this_property": ["r²SCAN+U single point with band energies, 6 runs (10 atoms, 180 k-points, spin-polarised): from 50 s (bands at 112 k-points) to 93 s (bands at 1 k-point) on 16 vCPUs, summing to 6.7 min.", "BoltzTraP2, band interpolation and Boltzmann transport (10 atoms, 5 bands, 484 irreducible k-points): 9 s on 4 vCPUs (AMD EPYC).", "Together these used 1.8 vCPU-hours."]}}